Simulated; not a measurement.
{"formula": "Cu2MgS2", "space_group": "P-3m1", "property": "Seebeck coefficient against doping and temperature", "of": {"carriers": "electrons"}, "method": {"name": "Boltzmann equation at a constant relaxation time, on r²SCAN's bands with spin–orbit coupling", "program": "The DFT code and BoltzTraP2 26.3.1", "known_error": "In our only tests with gaps over 1 eV in r²SCAN, on three oxides and TiCoSb, whose gaps reach 2.2 eV, it fell short of all 14 measured coefficients, typically by a third."}, "notes": ["BoltzTraP2 interpolated the bands from 159 k-points that symmetry leaves distinct, and misses further points near the edges by about 3 meV.", "Each mass is that of one parabolic band with as many electrons and the same conductivity or Seebeck coefficient.", "The values without an axis are for grains of all orientations side by side.", "While one sign of carrier conducts, the coefficient depends on how the relaxation time changes with energy, and not on its length. The second set of values has scattering in proportion to the density of states, which in doped crystals missed measurements by more, nearly always falling short, and sometimes had the wrong sign.", "Doping only moves the Fermi level in the static crystal's bands, which is crude at 10²¹ per cm³. Phonon drag and polarons are left out, and whether the crystal can be so doped or so heated isn't calculated.", "The remaining notes are on the crystal's structure and ground state.", "r²SCAN puts Cu's and Ag's filled d levels too high, so such a compound's gap is typically 0.6 to 1.1 eV too narrow, and can close."], "caution": "Some of these results are doubtful; see the notes after them.", "structure": {"cell": {"a": 3.77, "c": 6.277}, "sites": [["Cu", "2d", "1/3", "2/3", 0.3919], ["Mg", "1a", 0, 0, 0], ["S", "2d", "1/3", "2/3", 0.7669]], "relaxed_in": "r²SCAN", "starting_structure": "a calculated one from the Open Quantum Materials Database"}, "values": {"net_doping_per_cm3": [1e+18, 1e+19, 1e+20, 1e+21], "seebeck_coefficient_microvolt_per_K": {"300 K": [-286, -116, -31, null], "600 K": [-377, -191, -67, null], "900 K": [-438, -247, -113, null]}, "seebeck_coefficient_with_scattering_by_density_of_states_microvolt_per_K": {"300 K": [-236, -78, -12, null], "600 K": [-323, -141, -23, null], "900 K": [-375, -185, -37, null]}, "seebeck_coefficient_by_axis_microvolt_per_K": {"a": {"300 K": [-286, -115, -31, null], "600 K": [-376, -190, -66, null], "900 K": [-437, -247, -115, null]}, "c": {"300 K": [-287, -117, -32, null], "600 K": [-379, -192, -67, null], "900 K": [-439, -248, -110, null]}}, "conductivity_over_relaxation_time_1e18_per_ohm_m_s": {"300 K": [0.14, 1.3, 11, null], "600 K": [0.13, 1.3, 10, null], "900 K": [0.12, 1.2, 10, null]}, "conductivity_over_relaxation_time_by_axis_1e18_per_ohm_m_s": {"a": {"300 K": [0.12, 1.2, 9.3, null], "600 K": [0.12, 1.1, 9.1, null], "900 K": [0.11, 1.1, 8.9, null]}, "c": {"300 K": [0.17, 1.6, 13, null], "600 K": [0.16, 1.5, 13, null], "900 K": [0.15, 1.5, 12, null]}}, "undoped_seebeck_coefficient_microvolt_per_K": {"900 K": -548}, "undoped_seebeck_coefficient_with_scattering_by_density_of_states_microvolt_per_K": {"900 K": -731}, "undoped_seebeck_coefficient_by_axis_microvolt_per_K": {"a": {"900 K": -608}, "c": {"900 K": -469}}, "undoped_conductivity_over_relaxation_time_1e18_per_ohm_m_s": {"900 K": 0.0021}, "undoped_conductivity_over_relaxation_time_by_axis_1e18_per_ohm_m_s": {"a": {"900 K": 0.0018}, "c": {"900 K": 0.0026}}, "undoped_carriers_of_each_sign_per_cm3": {"900 K": 1.5e+16}, "fermi_level_above_the_conduction_band_bottom_eV": {"300 K": [-0.02, 0.08, 0.34, null], "600 K": [-0.1, 0.05, 0.33, null], "900 K": [-0.2, 0.0, 0.3, null]}, "conductivity_mass_in_electron_masses": {"300 K": [0.2, 0.21, 0.27, null], "600 K": [0.22, 0.22, 0.27, null], "900 K": [0.23, 0.24, 0.28, null]}, "seebeck_mass_in_electron_masses": {"300 K": [0.2, 0.2, 0.22, null], "600 K": [0.2, 0.21, 0.25, null], "900 K": [0.22, 0.22, 0.3, null]}, "highest_power_factor_over_relaxation_time_1e10_W_per_m_K2_s": {"300 K": 1.8, "600 K": 10, "900 K": 29}, "doping_at_that_power_factor_per_cm3": {"300 K": 8e+18, "600 K": 2e+20, "900 K": 3e+20}, "seebeck_coefficient_at_that_power_factor_microvolt_per_K": {"300 K": -132, "600 K": -70, "900 K": -110}, "with_a_coefficient_of_at_least_100_microvolt_per_K": {"highest_power_factor_over_relaxation_time_1e10_W_per_m_K2_s": {"600 K": 5.0}, "doping_at_that_power_factor_per_cm3": {"600 K": 2e+19}, "seebeck_coefficient_at_that_power_factor_microvolt_per_K": {"600 K": -133}}, "gap_of_these_bands_eV": 1.36}, "ground_state": {"method": "r²SCAN", "program": "dft", "energy_above_hull_meV_per_atom": 61, "magnetic_order": "none"}, "notes_on_the_results": {"notes": ["The bands have a gap of 1.36 eV, against a gap of 1.37 eV without spin–orbit coupling.", "Within 0.3 eV of their bottom, the conduction bands have minima at Γ (one valley).", "The undoped values hang on the gap, and the coefficient above all on the assumption that electrons and holes have the same relaxation time. At 900 K they hold only for a perfect crystal, since a real one's defects can outnumber so few carriers. At 900 K the coefficient can be tens of μV/K off, since the sums count no state over 18 kT from the Fermi level. At 300 and 600 K the gap is too wide for the sums to give them.", "A null Seebeck coefficient at one doping is where the Fermi level would lie over 0.5 eV beyond the gap, which wasn't calculated.", "The highest power factor is sought among the dopings of 10¹⁷ to 10²¹ per cm³ that give the coefficient the carriers' own sign, and leave the Fermi level within 0.5 eV of the gap. At 600 and 900 K it is still rising at one of those limits. At 600 K its coefficient is under 100 μV/K in size, so the carriers' own conduction of heat would leave a poor thermoelectric."]}, "run_times": {"this_property": ["r²SCAN+SOC single point with band energies, 3 runs (5 atoms, 144 k-points): from 21 s (bands at 52 k-points) to 26 s (bands at 70 k-points) on 4 vCPUs (Intel Xeon), summing to 69 s.", "BoltzTraP2, band interpolation and Boltzmann transport (5 atoms, 6 bands, 159 irreducible k-points): 10 s on 4 vCPUs (AMD EPYC).", "BoltzTraP2, band interpolation and search for valleys (5 atoms, 6 bands, 159 irreducible k-points): 5 s on 4 vCPUs (AMD EPYC).", "Together these used 5.6 vCPU-minutes."]}}